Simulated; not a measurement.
{"formula": "ZnSnP2O7", "space_group": "P-1", "property": "electronic permittivity and Born charges", "method": {"name": "HSE06 perturbation theory, with the ions held, on the structure from r²SCAN", "program": "dft", "known_error": "In our tests of HSE06 on 19 crystals without moments, the electronic permittivity was typically 2% from the measured one, and at worst 35% too low."}, "notes": ["The indices and the reflectance, at normal incidence, hold well below the gap and above the vibrations, and the polarisability is by Clausius and Mossotti's relation. A single permittivity is a mean over directions, and the single index and the reflectance follow from the mean electronic permittivity. The principal indices are listed lowest first, and the birefringence is their spread.", "Tensors have x along a and y in the plane of a and b, and a Born tensor is that of the atom at its site's listed position, with a row for each direction of the field. An element's sites are numbered in the structure's order.", "The structure's stability wasn't tested in HSE06.", "The values leave out spin–orbit coupling.", "The remaining notes are on the crystal's structure and ground state.", "The gap in r²SCAN is typically 20 to 30% too narrow, by our tests."], "caution": "Some of these results are doubtful; see the notes after them.", "values": {"electronic_permittivity": 2.93, "refractive_index": 1.71, "principal_refractive_indices": [1.69, 1.703, 1.745], "birefringence": 0.055, "reflectance_below_the_gap": 0.069, "electronic_polarisability_Å3_per_formula_unit": 14.4, "electronic_permittivity_tensor": [[3.01, 0.03, 0.06], [0.03, 2.91, 0.02], [0.06, 0.02, 2.88]], "born_charges_e": [{"site": "Zn", "mean": 2.22, "tensor": [[2.41, -0.17, 0.24], [-0.08, 2.24, 0.01], [0.02, -0.04, 2.01]]}, {"site": "Sn", "mean": 3.02, "tensor": [[3.32, 0.25, -0.13], [0.12, 2.68, 0.23], [-0.08, 0.2, 3.08]]}, {"site": "P1", "mean": 3.94, "tensor": [[4.06, 0.39, 0.25], [0.07, 4.06, -0.33], [-0.24, 0.27, 3.7]]}, {"site": "P2", "mean": 3.7, "tensor": [[3.5, -0.12, -0.12], [0.41, 3.87, 0.05], [0.71, -0.54, 3.73]]}, {"site": "O1", "mean": -1.85, "tensor": [[-3.2, -0.66, -0.61], [-0.37, -1.14, -0.02], [-0.58, -0.15, -1.21]]}, {"site": "O2", "mean": -1.83, "tensor": [[-1.68, 0.26, 0.1], [0.27, -1.82, -0.84], [0.26, -0.92, -1.98]]}, {"site": "O3", "mean": -1.81, "tensor": [[-1.33, -0.21, -0.56], [-0.34, -1.43, -1.02], [-0.72, -0.65, -2.66]]}, {"site": "O4", "mean": -1.96, "tensor": [[-1.18, 0.28, -0.24], [0.19, -3.44, 0.7], [-0.19, 0.57, -1.26]]}, {"site": "O5", "mean": -2.02, "tensor": [[-2.43, -0.17, 0.59], [-0.29, -2.01, 0.87], [0.61, 0.66, -1.61]]}, {"site": "O6", "mean": -1.77, "tensor": [[-1.31, -0.26, 0.35], [-0.37, -1.48, 0.21], [0.32, 0.3, -2.52]]}, {"site": "O7", "mean": -1.66, "tensor": [[-2.15, 0.4, 0.14], [0.39, -1.54, 0.13], [-0.11, 0.31, -1.27]]}]}, "structure": {"cell": {"a": 6.816, "b": 6.854, "c": 7.269, "alpha": 70.4, "beta": 85.64, "gamma": 73.87}, "sites": [["Zn", "2i", 0.2106, 0.4609, 0.0798], ["Sn", "2i", 0.268, 0.7786, 0.4065], ["P", "2i", 0.1834, 0.3092, 0.7083], ["P", "2i", 0.3653, 0.8359, 0.8269], ["O", "2i", 0.033, 0.28, 0.5862], ["O", "2i", 0.0809, 0.4106, 0.8653], ["O", "2i", 0.2146, 0.834, 0.6846], ["O", "2i", 0.318, 0.0767, 0.8363], ["O", "2i", 0.3329, 0.4303, 0.5905], ["O", "2i", 0.3338, 0.6959, 0.0335], ["O", "2i", 0.413, 0.2179, 0.2352]], "relaxed_in": "r²SCAN", "starting_structure": "a calculated one from the Materials Project"}, "ground_state": {"method": "r²SCAN", "program": "dft", "energy_above_hull_meV_per_atom": 39, "magnetic_order": "none"}, "notes_on_the_results": {"notes": ["Those differ slightly, which adds to the error of any difference between the runs, and can by itself fail a check.", "The field's k-mesh was a little too coarse. So HSE06's response is corrected by two thirds of the change that r²SCAN shows from that mesh to a converged one, since HSE06's electronic permittivity changed by about that share in our tests. Uncorrected, the mean electronic permittivity is 2.92.", "The remaining notes are on the crystal's structure and ground state.", "Another structure of this formula, one from the Materials Project in space group P2_1/c, lies 7 meV per atom below the crystal."]}, "run_times": {"this_property": ["HSE06 single point (22 atoms, 12 k-points): 32 s on 16 vCPUs (Intel Xeon).", "HSE06 DFPT permittivity and Born charges with their ground state (22 atoms, 12 k-points): 11 min on 16 vCPUs (Intel Xeon).", "r²SCAN DFPT permittivity and Born charges with their ground state (22 atoms, 12 k-points): 77 s on 16 vCPUs (Intel Xeon).", "r²SCAN DFPT permittivity and Born charges with their ground state (22 atoms, 36 k-points, further k-points of its own for the field's response): 16 s on 16 vCPUs (AMD EPYC).", "Together these used 3.4 vCPU-hours."]}}